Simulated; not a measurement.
{"formula": "Sc3GaTe6", "space_group": "Cmc2_1", "property": "point defect", "of": {"defect": "Ga on Sc's site", "site": ["Sc", "8b", 0.1815, 0.4036, 0.11]}, "method": {"name": "r²SCAN+rVV10 supercell at one k-point, searched from several starting structures in PBEsol, corrected for its size, and set against HSE06's band edges", "program": "VASP 6.6.1, with our DFT code for the band edges and the permittivity, and pydefect 0.10.1 for the correction", "known_error": "This sort of defect wasn't checked systematically, but donors' levels deeper than 0.1 eV were 0.4 eV from measured ones on average, and anion vacancies' 0.6 eV; formation energies were 0.5 eV off for Schottky and Frenkel pairs, nearly all in halides, and a like calculation of neutral oxygen vacancies was 0.8 eV off."}, "notes": ["Charges from +2 to −2 were calculated, in a supercell of 60 atoms whose images lie 11.5 Å apart. There, at one mean-value k-point, away from Γ, VASP relaxed 15 defect structures with PBEsol, and then, with r²SCAN+rVV10, the best at each charge that the defect held. A relaxation stops, often at its first step in the second functional, once it is predicted to gain under 4 meV more in the first or 8 meV in the second, and that gain is counted. One that runs out of steps may have up to 50 meV left. The size correction (after Kumagai and Oba) uses a static permittivity of 18 to 20 by axis. Of two sites it is on the one that is lowest at a charge of 0, by 0.08 eV in PBEsol. Its other charges were started only there, and on another site its levels may differ.", "An electron that might trap itself beside it wasn't sought. Only the nearest neighbours are listed, so longer bonds may be left out.", "The remaining notes are on the crystal's structure and ground state.", "Without spin–orbit coupling, a narrow gap in r²SCAN+rVV10 of a compound of Sb, Te, Hg or Tl can be too wide as well as too narrow."], "caution": "Some of these results are doubtful; see the notes after them.", "values": {"stable_charges": null, "transition_levels": null, "formation_energy_with_fermi_level_at_valence_band_top_eV": null, "formation_energy_with_fermi_level_in_mid_gap_eV": null}, "structure": {"cell": {"a": 11.577, "b": 14.314, "c": 6.951}, "sites": [["Sc", "4a", 0, 0.0924, 0], ["Sc", "8b", 0.1815, 0.4036, 0.11], ["Ga", "4a", 0, 0.2938, 0.6392], ["Te", "4a", 0, 0.2793, 0.267], ["Te", "4a", 0, 0.462, 0.7975], ["Te", "8b", 0.1648, 0.039, 0.3017], ["Te", "8b", 0.1721, 0.225, 0.8374]], "relaxed_in": "r²SCAN+rVV10", "starting_structure": "a calculated one from the Alexandria database"}, "ground_state": {"method": "r²SCAN+rVV10", "program": "our DFT code", "energy_above_hull_meV_per_atom": 108, "magnetic_order": "none"}, "notes_on_the_results": {"notes": ["The band edges are HSE06's, by our DFT code, 1.1 eV apart. Aligned by the mean electrostatic potential, HSE06's valence-band top lies 0.17 eV below r²SCAN+rVV10's, and its conduction-band bottom 0.23 eV above r²SCAN+rVV10's, whose gap is 0.65 eV with the supercell's settings. These values leave out spin–orbit coupling, which narrows the ground state's gap by 0.07 eV. Unless it is said below, a deep level stays put while those edges move, so its depth changes by that edge's shift.", "The defect's levels aren't settled, since not every starting structure settled in the search for a distortion that traps a hole there.", "What follows is what came out all the same, and none of it is settled. As the Fermi level rises through the gap, the defect's charge goes from 0 to −1, then −2. (0/−1) lies 0.63 eV above the valence-band top and 0.42 eV below the conduction-band bottom. (−1/−2) lies 0.67 eV above the valence-band top and 0.38 eV below the conduction-band bottom.", "At a charge of 0, it has 5 Te at 2.64 to 2.98 Å, where Sc had 7 Te at 2.90 to 3.18 Å, and lies 0.7 Å off the site. At a charge of −1, with one unpaired electron and 41% of the atoms' spin on one Ga and one Te, it has 5 Te at 2.75 to 3.04 Å, where Sc had 7 Te at 2.90 to 3.18 Å, and lies 0.5 Å off the site. At a charge of −2, it has 7 Te at 2.92 to 3.39 Å, where Sc had 7 Te at 2.90 to 3.18 Å.", "Formation energy, not settled: 0.68 eV with the Fermi level in mid-gap (0.68 eV at the valence-band top and −0.12 eV at the conduction-band bottom), under the conditions of growth that favour the defect most, with chemical potentials, counted from the elements at 0 K, of −0.99 eV for Ga and −3.60 eV for Sc, in equilibrium with solid ScGaTe₃ (structure by analogy). Where the energy is below zero, the defect would form until it had moved the Fermi level. These energies put the crystal 108 meV per atom above its competing phases of other formulas, so it is taken as level with them, which narrows the chemical potentials' range or fixes them.", "At a charge of −1 the defect can capture a hole from the valence-band top, which frees 0.63 eV. Its luminescence isn't settled, since its levels aren't, so these numbers are only for information. The atoms then move, by 4.6 amu^½ Å in mass-weighted distance, and give 0.22 eV to phonons, so the emission peaks at 0.41 eV. Of that relaxation, 0.04 eV is the correction for the cell's size, mostly for the ions' polarisation beyond it. The motion and its forces are only those within the cell. By the forces that set off that motion, the phonons' mean energy is 13 meV, and so the Huang–Rhys factor is 17. That makes the band 0.13 eV wide at half its height in the cold, and 0.26 eV at 300 K. The two states' parabolas cross 0.19 eV up, which is the classical barrier to capture without light. Any error in HSE06's gap passes into these energies.", "Not every starting structure settled in the search for a distortion that traps a hole at a charge of 0, so a lower state at a charge of +1 may have been missed."]}, "run_times": {"this_property": ["Our DFT code, r²SCAN single point, 2 runs (20 atoms): 39 s (16 k-points) and 1.7 min (64 k-points) on 4 vCPUs (Intel Xeon).", "Our DFT code, r²SCAN single point with band energies, 2 runs (20 atoms, 48 k-points): 62 s (bands at 20 k-points) and 2.0 min (bands at 67 k-points) on 16 vCPUs (AMD EPYC).", "Our DFT code, r²SCAN single point with band energies, 2 runs (20 atoms): 1.7 min (54 k-points, bands at 4 k-points) and 2.2 min (48 k-points, bands at 7 k-points) on 4 vCPUs (Intel Xeon).", "Our DFT code, HSE06 single point with band energies (20 atoms, 36 k-points, bands at 3 k-points): 5.1 min on 32 vCPUs (Intel Xeon).", "Our DFT code, r²SCAN DFPT Γ-point phonons, permittivity and Born charges with their ground state (20 atoms, 64 k-points, 240-point k-mesh for the field's response in a reduced basis): 1.9 h on 16 vCPUs (AMD EPYC).", "pydefect, finite-size charge corrections, 16 runs: 2 to 3 s each on 4 vCPUs (AMD EPYC), summing to 41 s.", "Its runs, timed or not, include those on the perfect crystal, and any on an element, but not those behind its hull of competing phases."]}}